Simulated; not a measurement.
{"formula": "RbH2SeI", "space_group": "Pmma", "property": "Bader charges", "method": {"name": "r²SCAN+rVV10, with Bader's analysis of the density", "program": "our DFT code", "known_error": "In our tests on over 100 crystals, our DFT code's and VASP's mean charges of an element differed by 0.01 e in the median, and by about 0.3 e at most, in perchlorates, where our DFT code's match a calculation with all the electrons."}, "notes": ["A Bader charge is not an oxidation state: in a salt it's usually smaller, and in an alloy it also counts how the atoms share the space.", "Our own script averages the atoms' charges, and gives any maximum of the density on a bond between two like atoms of a non-metal or metalloid to those atoms.", "The values leave out spin–orbit coupling.", "The remaining notes are on the crystal's structure and ground state.", "The gap in r²SCAN+rVV10 is typically 20 to 30% too narrow, by our tests.", "With spin–orbit coupling a gap in r²SCAN+rVV10 is usually too narrow, so it needn't be nearer the real one than the gap without."], "caution": "The crystal's structure or ground state is in some doubt; see the notes after the results.", "structure": {"cell": {"a": 9.832, "b": 5.41, "c": 5.874}, "sites": [["Rb", "2a", 0, 0, 0], ["H", "4k", 0.25, 0.1976, 0.3616], ["Se", "2e", 0.25, 0, 0.5369], ["I", "2f", 0.25, 0.5, -0.0125]], "relaxed_in": "r²SCAN+rVV10", "starting_structure": "a calculated one, made by putting other elements into a structure from the Materials Project or the Crystallography Open Database and relaxing it with the learned potential PET-OMat"}, "values": {"mean_charges_e": {"Rb": 0.84, "H": -0.05, "Se": 0.0, "I": -0.73}, "mean_basin_volumes_Å3": {"Rb": 30.1, "H": 7.8, "Se": 37.7, "I": 55.9}}, "ground_state": {"method": "r²SCAN+rVV10", "program": "our DFT code", "energy_above_hull_meV_per_atom": 35, "magnetic_order": "none"}, "notes_on_the_results": {"notes": ["The basins leave out 11% of the cell, where the density is under 0.001 electrons per bohr³.", "The remaining notes are on the crystal's structure and ground state.", "The crystal's relaxation moved far from the starting structure."]}, "run_times": {"this_property": ["Our DFT code, r²SCAN+rVV10 single point with Bader charges (10 atoms, 120 k-points): 39 s on 4 vCPUs (Intel Xeon)."]}}